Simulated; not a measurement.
{"formula": "Cd2(PO4)(OH)", "space_group": "P-1", "property": "relaxed structure and formation energy", "method": {"name": "r²SCAN", "program": "dft", "known_error": "On oxides and halides in our tests, it missed measured formation enthalpies by 0.07 eV per atom and volumes by 1% on average. Its competing phases and elements may have used any of our builds. Put on one zero, their energies agreed within 0.13 meV per atom in nine of ten, but about one magnetic run in fifty ended in another state."}, "notes": ["A learned potential took the relaxation's first steps, and DFT finished it. No distortion of lower symmetry was looked for, except any that an order of spins or orbitals brings, so the crystal may be unstable against one.", "The hull is built from a list of measured and predicted phases of these elements, in the same method. Most of those were relaxed by a learned potential and then loosely by DFT, which in a few left the potential's cell as it was.", "A label such as Cd1 counts that element's sites, in the structure's order.", "The formation energy is relative to hcp Cd, H₂ molecules, black P (measured enthalpies usually start from red P or else from white P, which lies higher) and O₂ molecules.", "Our list of phases has no other structure of this formula, so none was compared.", "The gap in r²SCAN is typically 20 to 30% too narrow, by our tests."], "values": {"formation_energy_eV_per_atom": -1.8, "energy_above_hull_meV_per_atom": 9, "cohesive_energy_eV_per_atom": 4.25, "band_gap_eV": 2.9, "gap_is_direct": false, "least_direct_gap_eV": 2.99, "density_g_per_cm3": 4.73, "volume_Å3_per_atom": 13.15, "magnetic_order": "none", "dimensions_of_bonding": 3, "is_polar": false, "nearest_neighbours_Å": {"H–O": 0.97, "P–O": 1.53, "Cd–O": 2.2}, "neighbours": {"Cd1 and Cd2": "5 O at 2.20 to 2.28 Å", "H": "1 O at 0.97 Å, facing 1 O at 2.25 Å (O–H···O 128°)", "P": "4 O (1 at 1.53 and 3 at 1.55 Å)", "O1, O2 and O5": "1 P at 1.55 Å and 2 Cd at 2.20 to 2.28 Å", "O3": "1 P at 1.53 Å and 1 Cd at 2.22 Å (P–O–Cd 117°)", "O4": "1 H at 0.97 Å and 3 Cd (1 at 2.21, 1 at 2.24 and 1 at 2.27 Å)"}, "shortest_distances_of_other_pairs_Å": {"Cd–Cd": 3.34}, "lowest_mixture_of_other_formulas": [{"formula": "Cd5(PO4)3(OH)", "space_group": "P6_3", "share_of_atoms": 0.815, "formation_energy_eV_per_atom": -1.957, "structure_is_by_analogy": true}, {"formula": "Cd(OH)2", "space_group": "Cm", "share_of_atoms": 0.185, "formation_energy_eV_per_atom": -1.159, "structure_is_from": "the Materials Project"}], "energy_above_that_mixture_meV_per_atom": 9}, "structure": {"cell": {"a": 6.06, "b": 6.081, "c": 6.68, "alpha": 79.38, "beta": 78.16, "gamma": 85.87}, "sites": [["Cd", "2i", 0.0309, 0.253, 0.313], ["Cd", "2i", 0.3726, 0.7505, 0.0149], ["H", "2i", 0.4247, 0.4213, 0.3328], ["P", "2i", 0.1665, 0.2399, 0.7784], ["O", "2i", 0.0083, 0.7436, 0.0197], ["O", "2i", 0.0585, 0.1122, 0.6442], ["O", "2i", 0.23, 0.4737, 0.6576], ["O", "2i", 0.3659, 0.4038, 0.2122], ["O", "2i", 0.3798, 0.1081, 0.8362]], "relaxed_in": "r²SCAN", "before_relaxation": {"source": "a guess, made by putting other elements into another crystal's structure, and relaxing or resizing it with learned potentials", "space_group": "P-1", "cell": {"a": 6.041, "b": 6.088, "c": 6.684, "alpha": 79.29, "beta": 78.45, "gamma": 85.82}, "sites": [["Cd", "2i", 0.0315, 0.2545, 0.3134], ["Cd", "2i", 0.3731, 0.7499, 0.0192], ["H", "2i", 0.4284, 0.4178, 0.3324], ["P", "2i", 0.1638, 0.2388, 0.7787], ["O", "2i", 0.0087, 0.742, 0.0192], ["O", "2i", 0.0521, 0.111, 0.6466], ["O", "2i", 0.2275, 0.4713, 0.6549], ["O", "2i", 0.3685, 0.4013, 0.2121], ["O", "2i", 0.3783, 0.1064, 0.8358]]}}, "notes_on_the_results": {"notes": ["Through its 5 O, Cd1 shares an edge with 1 Cd, and corners with 3 Cd (Cd–O–Cd 107 to 118°) and 4 P. Through its 5 O, Cd2 shares edges with 2 Cd, and corners with 3 Cd (Cd–O–Cd 107 to 118°) and 3 P. Through its 4 O, P shares corners with 7 Cd.", "The relaxed crystal is itself among the listed phases, one built by analogy with a form of Zn₂HPO₅.", "No moments survive from a start with parallel spins.", "The band gap is indirect, from the zone-boundary point k = (0.5, 0, 0.5) to Γ. The least direct gap lies at Γ. Here k is in the reciprocal axes of the conventional cell."]}, "run_times": {"relaxation_and_ground_state": ["The learned potential PET-MAD, first guess at the structure, which DFT may not use (18 atoms): 15 s on 4 vCPUs (Intel Xeon).", "r²SCAN single point, 2 runs (18 atoms): 6 s (48 k-points, spin-polarised) and 21 s (168 k-points) on 16 vCPUs (Intel Xeon).", "r²SCAN relaxation (18 atoms, 48 k-points, 6 steps): 11 s on 16 vCPUs (Intel Xeon).", "r²SCAN single point with band energies (18 atoms, 48 k-points, bands at 154 k-points): 24 s on 16 vCPUs (Intel Xeon).", "r²SCAN single point with band energies (18 atoms, 48 k-points, bands at 14 k-points): 25 s on 4 vCPUs (Intel Xeon).", "Together these used 19 vCPU-minutes."]}}